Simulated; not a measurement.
{"formula": "InPS4", "space_group": "P-1", "property": "relaxed structure and formation energy", "method": {"name": "r²SCAN+rVV10", "program": "our DFT code", "known_error": "On crystals of molecules or chains in our tests, it missed measured formation enthalpies by 0.07 eV per atom and volumes by 3% on average. Its competing phases and elements may have used any of our builds. Put on one zero, their energies agreed within 0.13 meV per atom in nine of ten, but about one magnetic run in fifty ended in another state."}, "notes": ["A learned potential took the relaxation's first steps, and DFT finished it. No distortion of lower symmetry was looked for, except any that an order of spins or orbitals brings, so the crystal may be unstable against one.", "The hull is built from a list of measured and predicted phases of these elements, in the same method. Most of those were relaxed by a learned potential and then loosely by DFT, which in a few left the potential's cell as it was.", "A label such as S1 counts that element's sites, in the structure's order.", "The formation energy is relative to fcc In, black P (measured enthalpies usually start from red P or else from white P, which lies higher) and orthorhombic S₈.", "The gap in r²SCAN+rVV10 is typically 20 to 30% too narrow, by our tests."], "values": {"formation_energy_eV_per_atom": -0.46, "energy_above_hull_meV_per_atom": 32, "cohesive_energy_eV_per_atom": 3.54, "band_gap_eV": 2.18, "gap_is_direct": false, "least_direct_gap_eV": 2.33, "density_g_per_cm3": 3.27, "volume_Å3_per_atom": 23.21, "magnetic_order": "none", "dimensions_of_bonding": 1, "is_polar": false, "nearest_neighbours_Å": {"P–S": 2.02, "In–S": 2.58}, "neighbours": {"In": "6 S at 2.58 to 2.72 Å", "P": "4 S (2 at 2.02 and 2 at 2.10 Å)", "S1": "1 P at 2.02 Å and 1 In at 2.58 Å (P–S–In 88°)", "S2": "1 P at 2.10 Å and 2 In at 2.68 and 2.72 Å", "S3": "1 P at 2.10 Å and 2 In at 2.68 and 2.71 Å", "S4": "1 P at 2.02 Å and 1 In at 2.58 Å (P–S–In 88°)"}, "shortest_distances_of_other_pairs_Å": {"In–In": 4.0}, "lowest_mixture_of_other_formulas": [{"formula": "In4(P2S6)3", "space_group": "P2_1/c", "share_of_atoms": 0.778, "formation_energy_eV_per_atom": -0.495, "structure_is_from": "the Materials Project"}, {"formula": "In2S3", "space_group": "I4_1/amd", "share_of_atoms": 0.139, "formation_energy_eV_per_atom": -0.772, "structure_is_from": "the Materials Project"}, {"formula": "S", "share_of_atoms": 0.083}], "energy_above_that_mixture_meV_per_atom": 32}, "measured": ["Measured on InPS4 (I-4): band gap 3.44 eV.", "Measured on InPS4 (tetragonal, I-4): density 3.177 g/cm³ (calculated from X-ray cell).", "Measured on InPS4 (I-4): volume 23.87 Å³/atom (diffraction)."], "structure": {"cell": {"a": 6.25, "b": 6.579, "c": 6.873, "alpha": 89.97, "beta": 99.62, "gamma": 91}, "sites": [["In", "2i", 0.2243, 0.37, 0.3624], ["P", "2i", 0.2928, 0.7152, 0.7187], ["S", "2i", 0.0856, 0.7483, 0.9129], ["S", "2i", 0.1003, 0.7445, 0.4395], ["S", "2i", 0.4278, 0.4251, 0.7338], ["S", "2i", 0.4522, 0.0875, 0.2426]], "relaxed_in": "r²SCAN+rVV10", "before_relaxation": {"source": "a calculated one from the Alexandria database", "space_group": "P-1", "cell": {"a": 6.273, "b": 7.139, "c": 7.511, "alpha": 93.46, "beta": 99.28, "gamma": 90.19}, "sites": [["In", "2i", 0.2254, 0.3729, 0.3707], ["P", "2i", 0.2909, 0.7059, 0.7092], ["S", "2i", 0.0833, 0.735, 0.8906], ["S", "2i", 0.0985, 0.7276, 0.454], ["S", "2i", 0.4335, 0.439, 0.7154], ["S", "2i", 0.4588, 0.1068, 0.2519]]}}, "repeats": [{"of": "relaxation and ground state", "report": ["VASP relaxed InPS₄ again in r²SCAN+rVV10, from our DFT code's structure but with its own starting spins, with VASP's own PAW files and energies of the elements. Our DFT code's values are in brackets.", "It has space group P-1, with a = 6.253 Å (6.250 Å), b = 6.571 Å (6.579 Å), c = 6.865 Å (6.873 Å), α = 89.91° (89.97°), β = 99.62° (99.62°), γ = 91.01° (91.00°), and no atom shifted by more than 0.004 Å within the cell.", "Formation energy: −0.459 eV per atom (−0.460).", "Volume: 23.17 Å³ per atom (23.21).", "Gap: 2.17 eV (2.18)."], "run_times": {"this_calculation": ["The learned potential PET-OMat, finite-difference Hessian to precondition DFT's relaxation, 2 runs (12 atoms): 10 to 11 s each on 4 vCPUs (Intel Xeon)."]}}], "notes_on_the_results": {"notes": ["Through its 6 S, In shares edges with 2 In and 3 P. Through its 4 S, P shares edges with 3 In.", "The strongest bonds, judged by their lengths, form chains, and the shortest contact between those is S–S at 3.46 Å.", "Another structure of this formula, a measured one (COD 2106498) in space group I-4, lies 31 meV per atom below the crystal. That structure has a formation energy of −0.492 eV per atom and 24.1 Å³ per atom, and is listed with 6 atoms in its primitive cell. On its own mesh of k-points, that structure's gap is 2.9 eV in r²SCAN+rVV10.", "No moments survive from a start with parallel spins.", "The band gap is indirect, from a point near k = (0.28, 0.01, 0.17) to a point near k = (0.38, 0.3, −0.09). The least direct gap lies at a point near k = (0.38, 0.15, 0.04). Here k is in the reciprocal axes of the conventional cell."]}, "run_times": {"relaxation_and_ground_state": ["The learned potential PET-MAD, first guess at the structure, which DFT may not use (12 atoms): 13 s on 4 vCPUs (AMD EPYC).", "Our DFT code, r²SCAN+rVV10 single point (12 atoms, 36 k-points, spin-polarised): 6 s on 16 vCPUs (AMD EPYC).", "Our DFT code, r²SCAN+rVV10 relaxation, 2 runs (12 atoms): 8 s (36 k-points, 9 steps) and 10 s (144 k-points, 2 steps) on 16 vCPUs (AMD EPYC).", "Our DFT code, r²SCAN+rVV10 single point with band energies, 3 runs (12 atoms, 36 k-points): from 6 s (bands at 148 k-points) to 8 s (bands at 75 k-points) on 16 vCPUs (AMD EPYC), summing to 22 s.", "Together these used 13 vCPU-minutes."]}}